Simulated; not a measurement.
{"formula": "Tl2(HF2)2F", "space_group": "P-1", "property": "spin–orbit splittings at the band edges", "method": {"name": "r²SCAN with spin–orbit coupling", "program": "dft", "known_error": "In our tests on 11 semiconductors with no atom heavier than tellurium, r²SCAN's split-off energies were typically 5% under the measured ones (in Carrier and Wei, arXiv:cond-mat/0403409), while its gaps are usually too narrow, and its spin splittings have had only one test against measurement (Sakano et al., arXiv:1205.3005)."}, "notes": ["The bands, and so the gap, were made self-consistent with spin–orbit coupling, with no atom moved.", "The crystal has an inversion, which with time reversal keeps every level twofold, so no band's spins are split.", "Coordinates of k are in the reciprocal axes of the conventional cell.", "The remaining notes are on the crystal's structure and ground state.", "The gap of a halide in r²SCAN is typically 25 to 35% too narrow, by our tests."], "values": {"r²SCAN_gap_without_the_coupling_eV": 2.85, "r²SCAN_gap_with_the_coupling_eV": 2.86, "valence_top_at": "zone-boundary point k = (0, 0.5, 0)", "conduction_bottom_at": "zone-boundary point k = (0, 0.5, 0.5)", "valence_spin_splitting_meV": 0, "valence_spin_splitting_coefficient_α_eV_Å": 0, "conduction_spin_splitting_meV": 0, "conduction_spin_splitting_coefficient_α_eV_Å": 0}, "structure": {"cell": {"a": 5.94, "b": 6.793, "c": 7.503, "alpha": 82.69, "beta": 68.26, "gamma": 85.98}, "sites": [["Tl", "2i", 0.1332, 0.5647, 0.2151], ["Tl", "2i", 0.3789, 0.8749, 0.6541], ["H", "1a", 0, 0, 0], ["H", "1b", 0, 0, 0.5], ["H", "1d", 0.5, 0, 0], ["H", "1h", 0.5, 0.5, 0.5], ["F", "2i", 0.0713, 0.8424, 0.5235], ["F", "2i", 0.0808, 0.0777, 0.8479], ["F", "2i", 0.1952, 0.6353, 0.8422], ["F", "2i", 0.3627, 0.3933, 0.4971], ["F", "2i", 0.4831, 0.1258, 0.0918]], "relaxed_in": "r²SCAN", "starting_structure": "a calculated one from the Alexandria database"}, "ground_state": {"method": "r²SCAN", "program": "dft", "energy_above_hull_meV_per_atom": 45, "magnetic_order": "none"}, "notes_on_the_results": {"notes": ["Without the coupling, neither edge is a threefold level that lies clear of the other bands, so no split-off energy is given."]}, "run_times": {"this_property": ["r²SCAN+SOC single point with band energies (18 atoms, 36 k-points, with a search for the band edges over many further k-points): 10 s on 16 vCPUs (AMD EPYC)."]}}